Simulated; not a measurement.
{"formula": "Y3CoAl3Si2", "space_group": "P-62m", "property": "relaxed structure and formation energy", "method": {"name": "r²SCAN", "program": "dft", "known_error": "On alloys and other crystals with few anions or none in our tests, it missed measured formation enthalpies by 0.05 eV per atom and volumes by 1.5% on average. Its competing phases and elements may have used one too. Put on one zero, their energies agreed within 0.13 meV per atom in nine of ten, but about one magnetic run in fifty ended in another state."}, "notes": ["A learned potential took the relaxation's first steps, and DFT finished it. No distortion of lower symmetry was looked for, except any that an order of spins or orbitals brings, so the crystal may be unstable against one.", "The hull is built from a list of measured and predicted phases of these elements, in the same method. Most of those were relaxed by a learned potential and then loosely by DFT, which in a few left the potential's cell as it was.", "In our tests the cohesive energies of 22 transition metals missed by 0.4 eV per atom on average, and a compound carries its elements' errors in proportion.", "The states at the Fermi level are averaged over about 0.1 eV.", "Our list of phases has no other structure of this formula, so none was compared.", "r²SCAN puts the magnetic metals Cr, Fe and Co too low in energy beside many of their compounds, so one that has been made can seem unstable, most of all where that element is among its competing phases. In our tests, the formation energies of CoSb, Co₂P, Zr₂Co, HfCo₂, FeGe, FeSi and Cr₃Si lay about 0.1 to 0.2 eV per atom above measured ones, but those of Pt's alloys with Cr or Fe (CrPt₃, FePt, FePt₃ and Fe₃Pt) lay about as far below."], "structure": {"cell": {"a": 6.85, "c": 4.16}, "sites": [["Y", "3f", 0.405, 0, 0], ["Co", "1a", 0, 0, 0], ["Al", "3g", 0.7708, 0, 0.5], ["Si", "2d", "1/3", "2/3", 0.5]], "relaxed_in": "r²SCAN", "before_relaxation": {"source": "a calculated one from the Open Quantum Materials Database", "space_group": "P-62m", "cell": {"a": 6.867, "c": 4.156}, "sites": [["Y", "3f", 0.4059, 0, 0], ["Co", "1a", 0, 0, 0], ["Al", "3g", 0.7699, 0, 0.5], ["Si", "2d", "1/3", "2/3", 0.5]]}}, "values": {"formation_energy_eV_per_atom": -0.723, "energy_above_hull_meV_per_atom": 0, "cohesive_energy_eV_per_atom": 4.86, "band_gap_eV": 0.0, "states_at_fermi_level_per_eV_per_atom": 0.26, "unenhanced_sommerfeld_coefficient_mJ_per_K2_per_mol_of_atoms": 0.62, "density_g_per_cm3": 4.55, "volume_Å3_per_atom": 18.78, "magnetic_order": "none", "dimensions_of_bonding": 3, "is_polar": false, "nearest_neighbours_Å": {"Co–Al": 2.61, "Al–Si": 2.71, "Y–Co": 2.77}, "neighbours": {"Y": "1 Co at 2.77 Å, 4 Si at 2.94 Å, 6 Al (4 at 3.18 and 2 at 3.26 Å) and 4 Y at 3.61 Å", "Co": "6 Al at 2.61 Å and 3 Y at 2.77 Å", "Al": "2 Co at 2.61 Å, 2 Si at 2.71 Å, 2 Al at 2.72 Å and 6 Y (4 at 3.18 and 2 at 3.26 Å)", "Si": "3 Al at 2.71 Å and 6 Y at 2.94 Å"}, "shortest_distances_of_other_pairs_Å": {"Si–Si": 3.95}, "lowest_mixture_of_other_formulas": [{"formula": "YSi", "space_group": "Cmcm", "share_of_atoms": 0.444, "formation_energy_eV_per_atom": -0.9, "structure_is_from": "the Materials Project"}, {"formula": "YAl2", "space_group": "Fd-3m", "share_of_atoms": 0.333, "formation_energy_eV_per_atom": -0.581, "structure_is_from": "the Materials Project"}, {"formula": "CoAl", "space_group": "Pm-3m", "share_of_atoms": 0.222, "formation_energy_eV_per_atom": -0.537, "structure_is_from": "the Materials Project"}], "energy_above_that_mixture_meV_per_atom": -10}, "notes_on_the_results": {"notes": ["The formation energy is relative to hcp Y (ferromagnetic in r²SCAN, unlike the real metal; the moments lower it by about 40 meV per atom), ferromagnetic fcc Co (lower in r²SCAN than its usual form), fcc Al and diamond Si.", "The relaxed crystal is itself among the listed phases, one from OQMD.", "No lower state came from starting with parallel or opposed spins."]}, "run_times": {"relaxation_and_ground_state": ["The learned potential PET-OMat, first guess at the structure, which DFT may not use (9 atoms): 10 s on 4 vCPUs (AMD EPYC).", "r²SCAN single point, 10 runs: from 9 s (9 atoms, 225 k-points, light settings) to 60 s (18 atoms, 5×5×5 k-mesh, spin-polarised, light settings) on 4 vCPUs (AMD EPYC), summing to 3.4 min.", "r²SCAN single point, 2 runs (18 atoms, spin-polarised, light settings): 18 s (162 k-points) and 26 s (180 k-points) on 16 vCPUs (AMD EPYC).", "r²SCAN relaxation (9 atoms, 324 k-points, 5 steps): 23 s on 4 vCPUs (AMD EPYC).", "r²SCAN single point with band energies (9 atoms, 360 k-points, bands at 134 k-points): 10 s on 16 vCPUs (AMD EPYC).", "Together these used 30 vCPU-minutes."]}}